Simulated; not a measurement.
{"material": "amorphous SiO₂/largely crystalline HfO₂ with an oxide layer of 75% Be and 25% Sr", "family": "dipole layers between amorphous silica and largely crystalline hafnia", "design": {"dopant": "Be", "codopant": "Sr", "share": 25}, "added_cations_1e14_per_cm2": {"Be": 5.44, "Sr": 1.81}, "method": "Learned potentials made this structure. NEP89 quenched the two films, and PET-MAD relaxed them, and then, with every mass set to 25 u, melted the middle of the stack at 5000 K, held it at 3200 K for 4.5 ps, cooled it to 1400 K in 9 ps and then to 100 K, and relaxed it. r²SCAN at 500 eV (PAW, Γ point, dipole correction) then relaxed it for up to 12 steps, towards 0.12 eV/Å. Atoms tagged 0 stayed where the potentials put them, and those tagged 2 moved as one body. The undoped stacks' and crystalline oxides' values were calculated beforehand in the DFT code, with the same PAW files. A threshold shift is the vacuum step of a blank, which is the same stack with a layer of HfO₂, less this stack's.", "check_against_measurements": "This method missed its check: for six elements, differences between mean shifts were 0.32 V off, where 0.25 was allowed and predicting no change gives 0.44. That supports a large change's direction, and not its size. The other quantities are unchecked. No measured shift was compared for Be. Measured with Sr alone, in other stacks: the most negative of five caps of unknown dose (Kirsch et al., Applied Physics Letters, 2008), whose shifts were 0.25 to 0.6 V in size (Sivasubramani et al., VLSI Symposium 2007).", "limits": "There is no silicon channel, gate metal or fixed charge, and the layer was put at the interface by hand. The potentials have no explicit long-range electrostatics. PET-MAD's energies favour large dipoles more than r²SCAN's do, so it probably exaggerates differences between layers. The slab's free faces can set its gap. The melt's height is fixed by an assumed volume for each oxide, which the added thickness mostly repeats.", "note": "This is one small glass. Its step scatters from glass to glass by 0.6 to 1.2 V, depending on the layer, so only the mean of many is a prediction. A state's shares are as the DFT code divides it among the atoms, and another division would give other shares.", "zero_of_the_shifts": "The blank only adds HfO₂ to HfO₂, which should shift nothing, yet its vacuum step lies 0.26 ± 0.05 V from that of the stack with no layer, for an unknown cause. So the zero of these shifts is unsure by about that much, and those from the blank were mostly more negative than the measured ones.", "threshold_shift_of_all_cells_V": {"mean": -0.321, "standard_error": 0.072, "cells": 128, "mean_from_the_stack_with_no_layer": -0.056}, "r2SCAN": {"vacuum_step_hafnia_less_silica_eV": -1.187, "slab_gap_eV": 4.068, "highest_filled_state_shares": {"O": 0.94, "Si": 0.01, "Hf": 0.03, "Sr": 0.0, "Be": 0.02}, "lowest_empty_state_shares": {"O": 0.39, "Si": 0.0, "Hf": 0.6, "Sr": 0.0, "Be": 0.01}, "threshold_shift_V": -0.43, "largest_force_left_eV_per_angstrom": 0.077, "dopants": {"Be": {"effective_coordination_number": 3.34, "oxygen_bond_angstrom": 1.582, "share_of_its_oxygens_on_Si": 0.63, "share_of_its_oxygens_on_Hf": 0.53}, "Sr": {"effective_coordination_number": 5.28, "oxygen_bond_angstrom": 2.54, "share_of_its_oxygens_on_Si": 0.82, "share_of_its_oxygens_on_Hf": 0.27}}, "Si_O_Si_bridges": 39, "oxygens_on_one_Si": 18, "O_O_bonds": 0}, "structure_from_the_learned_potentials": {"cell_angstrom": [10.5, 10.5, 28.0], "elements": "O O O O Si O Si O O O O O Si O O Si Si Si O Si Si O O O Si O Si O O Si O O O Si O O O O O Si Si O O Si O O O O O Si Si O O O O O O Si Si O Si O O O Si Si O O Si O O Si O O Hf Hf O O O O O O O O O Hf Hf O Hf O Hf Hf Hf Hf O O Hf O Hf O O O O O O O O Hf Hf O Hf Hf Hf O O O Hf O O O O O O Hf O Hf O O O O O O Hf Hf O O O Hf O O O O Hf Hf O Sr O O Be O Be O O O O Be Sr Be Be Be", "tags": "1011000011011110101110010000111011011111000100010111010000001110010100101121121211222112121112222122121112122222112222212112111112122121111222121111111111111111", "positions_angstrom": [[2.583, 7.406, 10.501], [8.443, 6.073, 7.808], [6.596, 4.847, 12.308], [4.207, 9.311, 10.208], [9.724, 2.888, 8.289], [2.887, 0.908, 7.994], [4.263, 3.494, 6.961], [10.034, 6.24, 5.798], [0.809, 9.569, 9.963], [2.332, 1.488, 10.334], [4.219, 4.968, 6.294], [10.185, 6.266, 10.282], [3.513, 1.775, 9.245], [4.893, 6.027, 10.449], [1.055, 6.212, 14.661], [7.697, 0.242, 5.819], [1.286, 4.568, 14.974], [8.454, 5.959, 6.174], [5.764, 10.217, 12.115], [3.702, 5.442, 17.945], [6.336, 6.023, 11.261], [3.634, 6.554, 8.156], [2.22, 6.694, 5.992], [8.874, 2.635, 12.506], [1.938, 1.7, 6.907], [7.77, 4.581, 5.584], [6.352, 8.117, 6.078], [4.83, 7.526, 5.934], [7.631, 5.819, 10.195], [5.404, 10.33, 10.548], [0.146, 3.834, 14.117], [3.028, 2.708, 6.205], [8.908, 8.769, 8.99], [9.018, 5.743, 9.299], [8.655, 2.882, 7.102], [9.295, 2.132, 9.709], [6.559, 7.377, 12.258], [4.036, 8.078, 12.567], [0.146, 8.6, 15.412], [9.926, 2.446, 11.245], [7.491, 9.409, 8.462], [9.236, 10.458, 5.375], [0.541, 7.594, 7.893], [1.394, 0.267, 10.916], [6.641, 9.567, 5.346], [3.904, 3.24, 8.554], [10.012, 4.357, 8.924], [6.734, 9.959, 9.746], [6.643, 8.289, 7.661], [3.359, 6.169, 9.735], [4.212, 4.742, 14.987], [2.27, 9.826, 11.907], [7.672, 0.173, 7.453], [2.877, 8.323, 15.086], [0.144, 10.117, 7.66], [0.609, 8.67, 5.491], [5.844, 3.1, 6.79], [0.024, 8.908, 8.741], [0.727, 7.261, 6.292], [7.322, 1.73, 5.267], [1.41, 7.629, 15.406], [0.28, 3.804, 11.225], [2.285, 5.002, 9.865], [1.306, 0.767, 5.735], [0.179, 10.134, 6.03], [3.204, 8.629, 11.312], [0.671, 2.4, 7.708], [4.682, 6.269, 14.569], [3.73, 6.478, 6.559], [7.495, 7.1, 5.532], [4.902, 1.33, 10.045], [7.357, 3.101, 6.173], [6.916, 3.361, 16.685], [2.129, 8.808, 18.906], [7.335, 7.057, 22.305], [0.802, 3.693, 18.475], [7.743, 0.031, 16.871], [8.483, 1.807, 22.733], [2.785, 4.343, 14.347], [8.809, 3.558, 20.92], [7.452, 1.699, 18.748], [10.125, 8.827, 18.94], [3.233, 5.304, 22.731], [0.835, 3.554, 20.727], [0.796, 8.806, 22.686], [1.115, 0.209, 18.642], [6.743, 6.857, 14.562], [8.484, 8.805, 22.733], [6.358, 3.376, 18.628], [6.084, 3.559, 20.721], [6.376, 10.364, 18.553], [8.965, 1.734, 17.146], [0.713, 7.089, 18.649], [7.336, 3.557, 22.307], [3.239, 8.811, 22.73], [6.043, 8.808, 22.674], [4.675, 8.809, 21.2], [4.858, 5.001, 19.035], [9.927, 8.808, 21.211], [3.238, 1.808, 22.729], [2.867, 0.248, 17.471], [3.554, 3.557, 20.912], [10.312, 0.149, 17.101], [5.35, 3.719, 14.551], [7.873, 8.537, 15.192], [3.559, 7.058, 20.92], [2.157, 2.148, 18.707], [4.674, 1.809, 21.2], [7.338, 0.056, 22.306], [0.794, 1.809, 22.688], [9.926, 1.808, 21.212], [2.088, 3.556, 22.31], [9.199, 8.889, 16.824], [5.503, 8.634, 14.298], [8.808, 7.06, 20.915], [6.038, 5.308, 22.677], [2.088, 7.057, 22.311], [6.085, 7.056, 20.719], [0.837, 7.06, 20.726], [9.562, 6.883, 17.225], [3.558, 0.06, 20.913], [2.279, 5.356, 18.677], [4.92, 8.886, 19.074], [2.093, 0.057, 22.312], [8.268, 5.593, 14.788], [6.235, 7.007, 18.54], [4.87, 1.777, 18.825], [10.209, 1.832, 19.018], [7.435, 8.594, 18.411], [0.791, 5.312, 22.678], [6.683, 6.543, 16.575], [8.481, 5.31, 22.73], [4.672, 5.307, 21.202], [3.438, 8.806, 17.421], [6.042, 1.81, 22.674], [1.823, 7.315, 16.961], [10.282, 5.348, 19.176], [8.404, 5.278, 16.812], [1.281, 4.184, 16.53], [8.811, 0.057, 20.921], [0.837, 0.056, 20.731], [6.086, 0.056, 20.72], [6.482, 10.105, 15.29], [9.922, 5.31, 21.206], [6.341, 1.443, 14.705], [6.328, 2.504, 12.474], [9.11, 1.952, 15.227], [4.027, 4.572, 16.625], [9.588, 2.686, 14.02], [0.199, 1.056, 11.638], [4.042, 7.819, 14.152], [5.254, 9.918, 16.826], [4.315, 6.932, 17.649], [9.463, 3.678, 17.414], [7.367, 5.237, 18.645], [3.438, 1.5, 18.223], [9.466, 5.415, 12.601], [6.238, 2.817, 15.398], [0.772, 4.883, 10.151], [5.567, 8.667, 12.632]]}, "structure_after_r2SCAN": {"cell_angstrom": [10.5, 10.5, 28.0], "elements": "O O O O Si O Si O O O O O Si O O Si Si Si O Si Si O O O Si O Si O O Si O O O Si O O O O O Si Si O O Si O O O O O Si Si O O O O O O Si Si O Si O O O Si Si O O Si O O Si O O Hf Hf O O O O O O O O O Hf Hf O Hf O Hf Hf Hf Hf O O Hf O Hf O O O O O O O O Hf Hf O Hf Hf Hf O O O Hf O O O O O O Hf O Hf O O O O O O Hf Hf O O O Hf O O O O Hf Hf O Sr O O Be O Be O O O O Be Sr Be Be Be", "tags": "1011000011011110101110010000111011011111000100010111010000001110010100101121121211222112121112222122121112122222112222212112111112122121111222121111111111111111", "positions_angstrom": [[2.488, 7.397, 10.367], [8.443, 6.073, 7.808], [6.504, 4.997, 12.429], [4.157, 9.283, 10.09], [9.724, 2.888, 8.289], [2.887, 0.908, 7.994], [4.263, 3.494, 6.961], [10.034, 6.24, 5.798], [0.79, 9.584, 9.965], [2.32, 1.499, 10.331], [4.219, 4.968, 6.294], [10.115, 6.254, 10.286], [3.502, 1.775, 9.242], [4.823, 5.91, 10.406], [0.975, 5.928, 14.396], [7.697, 0.242, 5.819], [1.194, 4.282, 14.766], [8.454, 5.959, 6.174], [5.643, 10.105, 12.083], [3.517, 5.186, 17.695], [6.278, 6.004, 11.18], [3.634, 6.554, 8.156], [2.22, 6.694, 5.992], [8.737, 2.56, 12.351], [1.938, 1.7, 6.907], [7.77, 4.581, 5.584], [6.352, 8.117, 6.078], [4.83, 7.526, 5.934], [7.562, 5.628, 10.156], [5.355, 10.273, 10.511], [0.023, 3.566, 13.96], [3.028, 2.708, 6.205], [8.904, 8.769, 8.986], [8.976, 5.698, 9.298], [8.655, 2.882, 7.102], [9.297, 2.088, 9.662], [6.516, 7.414, 12.01], [3.961, 7.92, 12.378], [0.005, 8.304, 15.085], [9.89, 2.408, 11.199], [7.491, 9.409, 8.462], [9.236, 10.458, 5.375], [0.541, 7.594, 7.893], [1.389, 0.274, 10.916], [6.641, 9.567, 5.346], [3.904, 3.24, 8.554], [10.012, 4.357, 8.924], [6.715, 9.951, 9.739], [6.643, 8.289, 7.661], [3.3, 6.128, 9.698], [4.067, 4.493, 14.763], [2.286, 9.81, 11.862], [7.672, 0.173, 7.453], [2.737, 8.083, 14.837], [0.144, 10.117, 7.66], [0.609, 8.67, 5.491], [5.844, 3.1, 6.79], [0.024, 8.908, 8.741], [0.727, 7.261, 6.292], [7.322, 1.73, 5.267], [1.289, 7.365, 15.143], [0.249, 3.76, 11.195], [2.227, 4.963, 9.83], [1.306, 0.767, 5.735], [0.179, 10.134, 6.03], [3.144, 8.595, 11.187], [0.671, 2.4, 7.708], [4.476, 6.018, 14.328], [3.73, 6.478, 6.559], [7.495, 7.1, 5.532], [4.881, 1.298, 10.039], [7.357, 3.101, 6.173], [6.796, 3.104, 16.452], [1.95, 8.538, 18.629], [7.129, 6.776, 22.025], [0.627, 3.422, 18.224], [7.585, -0.253, 16.61], [8.277, 1.526, 22.453], [2.67, 4.013, 14.11], [8.603, 3.278, 20.64], [7.255, 1.423, 18.481], [9.948, 8.568, 18.67], [3.027, 5.023, 22.45], [0.629, 3.274, 20.447], [0.59, 8.526, 22.405], [0.93, -0.079, 18.366], [6.586, 6.502, 14.262], [8.278, 8.524, 22.453], [6.155, 3.095, 18.37], [5.878, 3.278, 20.44], [6.208, 10.07, 18.278], [8.791, 1.451, 16.896], [0.528, 6.825, 18.373], [7.13, 3.276, 22.026], [3.033, 8.53, 22.449], [5.837, 8.528, 22.394], [4.469, 8.528, 20.92], [4.67, 4.736, 18.776], [9.721, 8.527, 20.931], [3.032, 1.527, 22.449], [2.698, -0.016, 17.213], [3.348, 3.276, 20.632], [10.158, -0.128, 16.805], [5.27, 3.537, 14.345], [7.74, 8.265, 14.906], [3.353, 6.777, 20.64], [1.963, 1.878, 18.432], [4.468, 1.528, 20.919], [7.132, -0.225, 22.026], [0.588, 1.528, 22.408], [9.72, 1.527, 20.932], [1.882, 3.275, 22.03], [9.044, 8.608, 16.486], [5.364, 8.337, 14.145], [8.602, 6.78, 20.634], [5.832, 5.027, 22.397], [1.882, 6.776, 22.03], [5.879, 6.775, 20.438], [0.631, 6.779, 20.446], [9.414, 6.635, 16.953], [3.352, -0.221, 20.633], [2.102, 5.113, 18.444], [4.733, 8.621, 18.796], [1.887, -0.224, 22.031], [8.18, 5.335, 14.613], [6.06, 6.717, 18.252], [4.661, 1.534, 18.551], [10.01, 1.541, 18.75], [7.248, 8.305, 18.134], [0.585, 5.031, 22.398], [6.511, 6.241, 16.299], [8.275, 5.029, 22.449], [4.466, 5.026, 20.922], [3.283, 8.561, 17.155], [5.836, 1.529, 22.393], [1.661, 7.048, 16.696], [10.069, 5.077, 18.886], [8.261, 5.002, 16.606], [1.197, 3.959, 16.322], [8.605, -0.224, 20.64], [0.631, -0.225, 20.45], [5.88, -0.224, 20.44], [6.35, 9.861, 15.025], [9.716, 5.03, 20.925], [6.147, 1.216, 14.491], [6.252, 2.466, 12.349], [8.899, 1.666, 14.968], [3.884, 4.302, 16.391], [9.421, 2.487, 13.85], [0.193, 1.05, 11.648], [3.928, 7.575, 13.952], [5.1, 9.669, 16.556], [4.132, 6.668, 17.388], [9.353, 3.387, 17.104], [7.182, 4.96, 18.406], [3.246, 1.25, 17.939], [9.559, 5.413, 12.608], [6.092, 2.565, 15.196], [0.72, 4.842, 10.123], [5.466, 8.532, 12.514]]}, "run_times": ["melt and quench of 2 cells with the learned potential PET-MAD, 64 runs (160 atoms): 2,404 to 5,234 s each on 4 vCPUs (AMD EPYC, Intel Xeon).", "r²SCAN relaxation, 128 runs (160 atoms): 104 to 851 s each on 16 vCPUs (AMD EPYC, Intel Xeon).", "HSE06 single point, 4 runs (160 atoms): 372 to 573 s each on 16 vCPUs (AMD EPYC, Intel Xeon)."]}